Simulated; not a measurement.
{"formula": "CaS3O10", "space_group": "P2_1/c", "property": "point defect", "of": {"defect": "N on O's site", "site": ["O", "4e", 0.1784, 0.6497, 0.3488]}, "method": {"name": "r²SCAN supercell at one k-point, searched from several starting structures in PBEsol, relaxed in VASP, given its energies by single points in our DFT code, corrected for its size, and set against HSE06's band edges", "program": "VASP 6.6.1 for the supercells' structures, with our DFT code for their energies, our DFT code for the band edges and the permittivity, and pydefect 0.10.1 for the correction", "known_error": "Twenty-four acceptors' levels were 0.26 eV from measured ones on average, and mostly too deep; formation energies were 0.5 eV off for Schottky and Frenkel pairs, nearly all in halides, and a like calculation of neutral oxygen vacancies was 0.8 eV off. All those tests but the oxygen vacancies' had VASP's energies for the supercells, and not our DFT code's. The cells weren't relaxed again in our DFT code, which would usually change the energies only slightly. A capture's relaxation and emission peak are more sensitive to that."}, "notes": ["The remaining notes are on the crystal's structure and ground state.", "The gap in r²SCAN is typically 20 to 30% too narrow, by our tests."], "caution": "Some of these results are doubtful; see the notes after them.", "values": {"host_band_gap_eV": 7.28, "stable_charges": [1, 0, -1], "transition_levels": [{"charges": "+1/0", "above_valence_band_eV": null, "below_conduction_band_eV": null}, {"charges": "0/-1", "above_valence_band_eV": 2.3, "below_conduction_band_eV": 4.98}], "formation_energy_with_fermi_level_at_valence_band_top_eV": {"+1": null, "0": 3.39, "-1": 5.69}, "formation_energy_with_fermi_level_in_mid_gap_eV": 2.05, "growth_for_these_energies": {"favours_the_defect": "most", "chemical_potentials_from_elements_at_0_K_eV": {"N": -1.03, "O": -1.58}, "in_equilibrium_with": ["N₂ gas at 1000 K and 1 bar", "elemental S", "solid CaS₂O₇ (structure by analogy)"]}, "unpaired_electrons": {"+1": null, "0": 1, "-1": 0}, "capture_of_a_carrier": {"charge_before": 0, "captures": "electron", "zero_phonon_line_eV": 4.98, "relaxation_energy_eV": 1.48, "mean_phonon_energy_meV": 91, "huang_rhys_factor": 16.2, "classical_barrier_to_nonradiative_capture_eV": 2.08, "emission_peak_if_radiative_eV": 3.51, "emission_width_at_300_K_eV": 0.89}}, "structure": {"cell": {"a": 8.425, "b": 9.075, "c": 12.935, "beta": 128.83}, "sites": [["Ca", "4e", 0.2259, 0.2253, 0.0228], ["S", "4e", 0.0556, 0.0763, 0.2128], ["S", "4e", 0.2961, 0.612, 0.1388], ["S", "4e", 0.3533, 0.6645, 0.502], ["O", "4e", 0.0078, 0.5759, 0.6728], ["O", "4e", 0.0918, 0.6552, 0.0795], ["O", "4e", 0.1182, 0.1609, 0.1497], ["O", "4e", 0.1646, 0.1045, 0.3511], ["O", "4e", 0.1784, 0.6497, 0.3488], ["O", "4e", 0.3196, 0.5644, 0.5716], ["O", "4e", 0.328, 0.0423, 0.6338], ["O", "4e", 0.3299, 0.6721, 0.0273], ["O", "4e", 0.4526, 0.6863, 0.26], ["O", "4e", 0.4608, 0.1578, 0.9793]], "relaxed_in": "r²SCAN", "starting_structure": "a calculated one from the Materials Project"}, "ground_state": {"method": "r²SCAN", "program": "our DFT code", "energy_above_hull_meV_per_atom": 0, "magnetic_order": "none"}, "notes_on_the_results": {"notes": ["Charges from +1 to −1 were calculated, in a supercell of 112 atoms whose images lie 12.4 Å apart. There, at one mean-value k-point, away from Γ, VASP relaxed eleven defect structures with PBEsol, and then, with r²SCAN, the best at each charge that the defect held. A relaxation stops, often at its first step in the second functional, once it is predicted to gain under 4 meV more in the first or 8 meV in the second, and that gain is counted. One that runs out of steps may have up to 50 meV left. The size correction (after Kumagai and Oba) uses a static permittivity of 5.3 to 6.1 by axis. Of three sites it is on the one that is lowest at a charge of −1, by 1.26 and 1.38 eV in PBEsol. Its other charges were started only there, and on another site its levels may differ. Of the ten sites that O has, only three were calculated.", "Aligned by the mean electrostatic potential, HSE06's valence-band top lies 0.86 eV below r²SCAN's, and its conduction-band bottom 0.53 eV above r²SCAN's, whose gap is 5.89 eV with the supercell's settings. Unless it is said below, a deep level stays put while those edges move, so its depth changes by that edge's shift.", "The formation energies and levels are from single points in our DFT code with r²SCAN, at the same k-point, on the structures that VASP relaxed: the perfect cell's and the defect's at charges of +1, 0 and −1. The elements' energies are our DFT code's too, as the chemical potentials are. The structures, the spins, the orbitals that decide which states count and the relaxation that follows a capture are VASP's. So are r²SCAN's own gap and band edges above, and the energy by which the perfect crystal traps a carrier, which therefore compares only roughly with the energies here.", "At a charge of −1, it has 2 S at 1.53 to 1.63 Å, where O had 2 S at 1.57 to 1.73 Å. At a charge of 0, with one unpaired electron and 60% of the atoms' spin on one N, it has 2 S at 1.63 to 1.67 Å, where O had 2 S at 1.57 to 1.73 Å. At a charge of +1, it has 2 S at 1.61 to 1.64 Å, where O had 2 S at 1.57 to 1.73 Å.", "At a charge of 0 the defect can capture an electron from the conduction-band bottom, which frees 4.98 eV. The atoms then move, by 2.7 amu^½ Å in mass-weighted distance, and give 1.48 eV to phonons, so the emission peaks at 3.51 eV. Of that relaxation, 0.44 eV is the correction for the cell's size, mostly for the ions' polarisation beyond it. The motion and its forces are only those within the cell. By the forces that set off that motion, the phonons' mean energy is 91 meV, and so the Huang–Rhys factor is 16. That makes the band 0.86 eV wide at half its height in the cold, and 0.89 eV at 300 K. The two states' parabolas cross 2.1 eV up, which is the classical barrier to capture without light. Any error in HSE06's gap passes into these energies. Stiff modes rule the phonons' mean energy, so the Huang–Rhys factor is a lower bound. The electron is taken from its band's edge, though by this method it first traps itself in this crystal, by 3.62 eV, which would lower the zero-phonon line by as much. In our tests in GaN, this method's emission peaks were 0.15 to 0.9 eV too low.", "N₂ and O₂ are taken as no richer than at 1000 K and 1 bar, and all else is at 0 K. With the Fermi level less than 1.59 eV below the conduction-band bottom its energy is below zero, so it would form until it had pushed the Fermi level back.", "The level (+1/0) lies inside r²SCAN's own valence band, and would leave the gap if it moved with that edge to HSE06's. By this method, the last hole at a charge of +1 is bound hardly more deeply, if at all, than one that traps itself in the perfect crystal, which gains 1.12 eV with its self-interaction avoided. So it may belong or pass to the host, and that charge may not be stable. Only the nearest neighbours are listed, so longer bonds may be left out. HSE06 often makes so wide a gap too narrow, by a few tenths of an eV or, in the widest, by over 2 eV, so levels may lie further from one edge or both than is given, and one just inside the true gap may be missed. The edges' error also passes into the formation energies of charged states, and of those with a shallow or localised carrier.", "With two or more holes, this defect may have a lower structure than the search found, since the atoms around it can then bond or move in more ways than were tried. So the values that this is likeliest to change aren't given, and the others are for the structures that were found."]}, "run_times": {"this_property": ["Our DFT code, r²SCAN single point (56 atoms, 12 k-points): 20 s on 4 vCPUs (Intel Xeon 6975P-C).", "Our DFT code, HSE06 single point with band energies (56 atoms, 8 k-points, bands at 1 k-point): 3.1 min on 32 vCPUs (AMD EPYC).", "Our DFT code, r²SCAN single point with band energies (56 atoms, 36 k-points, bands at 4 k-points): 16 s on 16 vCPUs (AMD EPYC).", "Our DFT code, r²SCAN DFPT Γ-point phonons, permittivity and Born charges with their ground state (56 atoms, 12 k-points, further k-points of its own for the field's response): 3.6 min on 16 vCPUs (AMD EPYC).", "pydefect, finite-size charge corrections, 12 runs: 2 to 3 s each on 4 vCPUs, summing to 26 s.", "Our DFT code, r²SCAN single point, 4 runs (112 atoms, 1 k-point): from 31 s to 1.9 min (spin-polarised) on 4 vCPUs (Intel Xeon), summing to 3.6 min.", "Its runs, timed or not, include those on the perfect crystal, and any on an element, but not those behind its hull of competing phases."]}}